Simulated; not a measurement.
{"formula": "SrAg5In2", "space_group": "Immm", "property": "Bader charges", "method": {"name": "r²SCAN, with Bader's analysis of the density", "program": "our DFT code", "known_error": "In our tests on over 100 crystals, our DFT code's and VASP's mean charges of an element differed by 0.01 e in the median, and by about 0.3 e at most, in perchlorates, where our DFT code's match a calculation with all the electrons."}, "notes": ["Sites are numbered by element in the order of the structure's list, and are given only where an element's atoms differ by 0.05 e or more.", "A Bader charge is not an oxidation state: in a salt it's usually smaller, and in an alloy it also counts how the atoms share the space.", "Our own script averages the atoms' charges, and gives any maximum of the density on a bond between two like atoms of a non-metal or metalloid to those atoms.", "Electrons between the atoms, as in an electride, count as an atom's unless the density has a maximum there."], "values": {"mean_charges_e": {"Sr": 1.42, "Ag": -0.34, "In": 0.15}, "charges_of_unlike_sites_e": {"Ag1": -0.19, "Ag2": -0.38}, "mean_basin_volumes_Å3": {"Sr": 20.8, "Ag": 22.7, "In": 24.2}}, "structure": {"cell": {"a": 4.24, "b": 7.546, "c": 11.431}, "sites": [["Sr", "2a", 0, 0, 0], ["Ag", "2d", 0.5, 0, 0.5], ["Ag", "8l", 0, 0.187, 0.3749], ["In", "4j", 0.5, 0, 0.25]], "relaxed_in": "r²SCAN", "starting_structure": "a calculated one from the Alexandria database"}, "ground_state": {"method": "r²SCAN", "program": "our DFT code", "energy_above_hull_meV_per_atom": 82, "magnetic_order": "none"}, "run_times": {"this_property": ["Our DFT code, r²SCAN single point with Bader charges (8 atoms, 540 k-points): 22 s on 4 vCPUs (AMD EPYC)."]}}